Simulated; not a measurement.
{"material": "Ta(110) on LaInO₃(100) (orthorhombic perovskite structure)", "family": "metal films on ceramics with which they would react", "design": {"metal": "Ta(110)", "substrate": "LaInO3(100)"}, "interface": "Ta(110) on LaInO₃(100) (orthorhombic perovskite structure)", "metal_structure": "bcc", "model": "A clean film on a clean face, at 0 K. It is strained to a common cell with at least six of its atoms to a layer, and never to a smaller one or a multiple of that, even where the two lattices match, so it usually meets the face at many different sites. The work of adhesion is the work to part them, or twice the metal's surface energy if that is less. The contact angle follows from it by the Young–Dupré equation.", "method": "r²SCAN+rVV10 with PAW at 450 eV, in the DFT code. The learned potential PET-MAD searched for the face's reconstruction and the film's placing, and DFT relaxed the lowest that it found, with the ceramic's lower half held and the film's outer layers rigid. There is no dipole correction. Each material's crystal and surface energy, and an insulator's band edges, were calculated once beforehand, and aren't among this design's timed runs.", "check_against_measurements": {"summary": "This method failed its check. On 45 pairs that would react, changes in the work of adhesion were 1.3 J/m² from those of liquid drops, mostly read at second hand, where 0.45 was allowed and predicting none gives 0.94. Under half of the large changes had the right sign. The drops' works were divided by 0.78, for temperature. A real drop lies on the products of its reaction, while this film lies on the unreacted crystal. The angle was not scored, and the height and any barrier are unchecked.", "properties": {}}, "warnings": ["A barrier below about 1 eV may be no barrier at all, since r²SCAN's Fermi level stops near its own conduction edge, which lies up to 0.8 eV below HSE06's."], "caution": "Some of these results are doubtful; see the notes after them.", "work_of_adhesion_J_per_m2": 3.07, "work_to_part_J_per_m2": 3.07, "work_to_part_before_sides_relax_J_per_m2": 5.76, "work_to_part_by_PET_MAD_J_per_m2": 2.71, "given_back_as_sides_relax_J_per_m2": {"film": 0.19, "ceramic": 2.5}, "contact_angle_degrees": 86, "metal_surface_energy_J_per_m2": 2.86, "ceramic_surface_energy_mean_of_both_faces_J_per_m2": 1.37, "first_layer_above_highest_ceramic_atom_angstrom": 1.26, "first_layer_to_nearest_ceramic_atom": {"Ta–O": {"least_angstrom": 2.07, "mean_angstrom": 2.17, "film_atoms": 6, "film_atoms_near_the_least": 6, "near_means_within_angstrom": 0.35}, "Ta–La": {"least_angstrom": 3.23, "mean_angstrom": 3.56, "film_atoms": 6, "film_atoms_near_the_least": 3, "near_means_within_angstrom": 0.35}, "Ta–In": {"least_angstrom": 2.86, "mean_angstrom": 3.29, "film_atoms": 6, "film_atoms_near_the_least": 4, "near_means_within_angstrom": 0.35}}, "in_the_top_angstrom_of_a_cell_of_the_bare_face": "3 O, 1 La and 2 In", "area_angstrom2": 47.0, "film_principal_strains": [0.0182, 0.0017], "angle_as_laid_between_film_shortest_in_plane_bond_and_face_shortest_repeat_degrees": 0.0, "k_mesh": [5, 3, 1], "electron_barrier_with_HSE06_edges_eV": 0.52, "ceramic_HSE06_gap_on_its_mesh_eV": 4.39, "barrier_range_over_the_middle_atoms_eV": 0.64, "barrier_definition": "The bulk's HSE06 conduction edge, lined up on the electrostatic potential at the slab's middle atoms, less the slab's r²SCAN+rVV10 Fermi level. The range is the span of those atoms' line-ups. That span is between single sites of a thin, relaxed slab, and isn't the mean's error. In 173 test designs the innermost atoms alone moved the mean by at most about 0.25 eV.", "bulk_HSE06_and_r2SCAN_edges_seconds_on_16_CPUs": 162, "crystals": ["LaInO₃ is indexed in Pnma, with a = 5.934 Å, b = 8.219 Å, c = 5.718 Å, as DFT relaxed it. It started from the Crystallography Open Database's entry 2013696, which PET-MAD relaxed first."], "structure_relaxed_by_PET_MAD": {"cell_angstrom": [[0.0, 5.718, 0.0], [-8.219, 0.0, 0.0], [0.0, 0.0, 30.57]], "elements": ["O", "O", "La", "O", "In", "In", "O", "La", "O", "O", "O", "O", "La", "O", "In", "In", "O", "La", "O", "O", "O", "O", "La", "O", "In", "In", "O", "La", "O", "O", "O", "O", "La", "O", "In", "In", "O", "La", "O", "O", "Ta", "Ta", "Ta", "Ta", "Ta", "Ta", "Ta", "Ta", "Ta", "Ta", "Ta", "Ta", "Ta", "Ta", "Ta", "Ta", "Ta", "Ta", "Ta", "Ta", "Ta", "Ta", "Ta", "Ta"], "positions_angstrom": [[-4.254, 1.949, 5.5], [-8.079, 1.949, 5.5], [-2.056, 2.728, 6.146], [-6.166, 5.07, 6.036], [-8.105, 0.088, 6.436], [-4.227, 0.088, 6.436], [-2.057, 0.398, 6.503], [-6.167, 2.8, 6.546], [-3.632, 4.03, 7.494], [-0.48, 4.03, 7.493], [-4.57, 1.062, 8.282], [-7.757, 1.064, 8.28], [-2.056, 5.594, 8.975], [-6.165, 3.534, 9.017], [-8.184, 2.884, 9.302], [-4.146, 2.883, 9.303], [-2.055, 2.26, 9.425], [-6.165, 0.092, 9.75], [-3.622, 4.599, 10.513], [-0.487, 4.599, 10.513], [-4.528, 1.78, 11.15], [-7.811, 1.781, 11.164], [-2.054, 2.984, 11.978], [-6.161, 5.196, 12.206], [-0.049, 0.003, 12.291], [-4.06, 0.027, 12.294], [-2.053, 0.692, 12.557], [-6.162, 2.787, 12.536], [-3.565, 4.097, 13.663], [-0.569, 4.036, 13.62], [-4.46, 1.213, 14.083], [-7.892, 1.116, 14.114], [-2.031, 5.67, 14.904], [-6.189, 3.479, 14.676], [0.118, 2.773, 15.472], [-4.223, 2.886, 15.479], [-2.055, 2.268, 15.807], [-6.127, 5.698, 15.159], [-3.759, 5.813, 16.871], [-0.303, 5.465, 16.862], [-2.044, 5.515, 18.151], [-2.031, 8.387, 17.798], [-4.707, 7.292, 18.112], [-7.459, 6.716, 18.16], [-4.803, 4.431, 18.13], [-7.601, 9.577, 18.101], [-0.661, 4.602, 20.417], [-0.677, 7.458, 20.355], [-3.409, 6.508, 20.414], [-6.137, 5.561, 20.384], [-3.402, 9.366, 20.357], [-6.145, 8.423, 20.374], [-2.037, 5.555, 22.74], [-2.037, 8.414, 22.74], [-4.777, 7.461, 22.74], [-7.516, 6.508, 22.74], [-4.777, 4.602, 22.74], [-7.516, 9.367, 22.74], [-0.667, 4.602, 25.07], [-0.667, 7.461, 25.07], [-3.407, 6.508, 25.07], [-6.147, 5.555, 25.07], [-3.407, 9.367, 25.07], [-6.147, 8.414, 25.07]]}, "structure_relaxed_by_DFT": {"cell_angstrom": [[0.0, 5.718, 0.0], [-8.219, 0.0, 0.0], [0.0, 0.0, 30.57]], "elements": ["O", "O", "La", "O", "In", "In", "O", "La", "O", "O", "O", "O", "La", "O", "In", "In", "O", "La", "O", "O", "O", "O", "La", "O", "In", "In", "O", "La", "O", "O", "O", "O", "La", "O", "In", "In", "O", "La", "O", "O", "Ta", "Ta", "Ta", "Ta", "Ta", "Ta", "Ta", "Ta", "Ta", "Ta", "Ta", "Ta", "Ta", "Ta", "Ta", "Ta", "Ta", "Ta", "Ta", "Ta", "Ta", "Ta", "Ta", "Ta"], "positions_angstrom": [[-4.254, 1.949, 5.5], [-8.079, 1.949, 5.5], [-2.056, 2.728, 6.146], [-6.166, 5.07, 6.036], [-8.105, 0.088, 6.436], [-4.227, 0.088, 6.436], [-2.057, 0.398, 6.503], [-6.167, 2.8, 6.546], [-3.632, 4.03, 7.494], [-0.48, 4.03, 7.493], [-4.57, 1.062, 8.282], [-7.757, 1.064, 8.28], [-2.056, 5.594, 8.975], [-6.165, 3.534, 9.017], [-8.184, 2.884, 9.302], [-4.146, 2.883, 9.303], [-2.055, 2.26, 9.425], [-6.165, 0.092, 9.75], [-3.622, 4.599, 10.513], [-0.487, 4.599, 10.513], [-4.531, 1.778, 11.128], [-7.805, 1.769, 11.133], [-2.061, 2.989, 11.994], [-6.159, 5.19, 12.144], [-0.044, 0.009, 12.295], [-4.064, 0.034, 12.298], [-2.052, 0.706, 12.542], [-6.172, 2.788, 12.52], [-3.556, 4.108, 13.657], [-0.566, 4.044, 13.603], [-4.505, 1.254, 14.032], [-7.84, 1.17, 14.064], [-2.03, 5.662, 14.906], [-6.182, 3.521, 14.641], [0.12, 2.785, 15.458], [-4.22, 2.881, 15.46], [-2.054, 2.216, 15.774], [-6.124, 5.704, 15.174], [-3.794, 5.812, 16.786], [-0.269, 5.52, 16.758], [-2.037, 5.497, 18.129], [-2.051, 8.409, 17.786], [-4.719, 7.295, 18.078], [-7.456, 6.713, 18.127], [-4.801, 4.436, 18.098], [-7.589, 9.572, 18.065], [-0.663, 4.6, 20.363], [-0.682, 7.471, 20.308], [-3.407, 6.503, 20.358], [-6.132, 5.555, 20.369], [-3.395, 9.352, 20.307], [-6.147, 8.417, 20.308], [-2.03, 5.552, 22.636], [-2.03, 8.411, 22.636], [-4.77, 7.458, 22.636], [-7.51, 6.505, 22.636], [-4.77, 4.599, 22.636], [-7.51, 9.364, 22.636], [-0.66, 4.599, 24.966], [-0.66, 7.458, 24.966], [-3.4, 6.505, 24.966], [-6.14, 5.552, 24.966], [-3.4, 9.364, 24.966], [-6.14, 8.411, 24.966]]}, "notes_on_the_results": {"warnings": ["The ceramic's top, from which the height is taken, is at its highest O, and 0.65 Å above the bare face's. Of the atoms in its outer 1 Å, 3 of 3 O have risen by 0.17 to 0.65 Å, 2 of 2 In have risen by 0.25 to 0.26 Å and 1 of 1 La has sunk by 0.32 Å.", "The ceramic itself would cleave for less than the work of adhesion, at 2.73 J/m².", "By PET-MAD's energies of known phases, these two would react, by 0.44 eV an atom. This is their contact before any new phase has grown."]}, "run_times": ["search of a film's placings with PET-MAD (64 atoms): 56 s on 16 vCPUs (Intel Xeon).", "r²SCAN+rVV10 relaxation of a slab, 5 runs (24 to 64 atoms): 36 to 452 s each on 16 vCPUs (Intel Xeon).", "r²SCAN+rVV10 levels of a slab (64 atoms): 44 s on 16 vCPUs (Intel Xeon)."]}